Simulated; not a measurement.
{"formula": "La2Rh4ZnSb3", "space_group": "P-4m2", "property": "plasma frequency and Fermi velocity", "method": {"name": "r²SCAN", "program": "The DFT code and BoltzTraP2 26.3.1", "known_error": "In our tests on 28 metals, its plasma frequencies missed the measured ones by 13% in the median and were mostly too high, most of all in the magnets Fe and FeSn, at 1.7 and 2.6 times the measured."}, "notes": ["BoltzTraP2 interpolated the bands from 840 irreducible k-points. The sums over the Fermi surface are at 300 K, without spin–orbit coupling. The plasma frequency is Drude's, unscreened. All electrons are taken to have one mean free path λ, which isn't calculated. Correlations that make electrons heavier are left out.", "These are the figures of the magnetic order that is given, and can change much with that order.", "The remaining notes are on the crystal's structure and ground state.", "The magnetic orders were compared without spin–orbit coupling, which is strong on Rh, and can change which is lowest."], "caution": "The crystal's structure or ground state is in some doubt; see the notes after the results.", "structure": {"cell": {"a": 4.453, "c": 10.568}, "sites": [["La", "2g", 0, 0.5, 0.2553], ["Rh", "1a", 0, 0, 0], ["Rh", "1b", 0.5, 0.5, 0], ["Rh", "2g", 0, 0.5, 0.6225], ["Zn", "1c", 0.5, 0.5, 0.5], ["Sb", "1d", 0, 0, 0.5], ["Sb", "2g", 0, 0.5, 0.866]], "relaxed_in": "r²SCAN", "starting_structure": "a calculated one from the Alexandria database"}, "values": {"plasma_frequency_eV": 3.09, "rms_fermi_velocity_1e5_m_per_s": 4.08, "resistivity_times_mean_free_path_1e-16_ohm_m2": 22.2, "lowest_plasma_frequency_eV": 1.93, "highest_plasma_frequency_eV": 3.53, "resistivity_times_mean_free_path_along_best_axis_1e-16_ohm_m2": 17.2, "resistivity_times_mean_free_path_along_worst_axis_1e-16_ohm_m2": 52.4}, "ground_state": {"method": "r²SCAN", "program": "dft", "energy_above_hull_meV_per_atom": 0, "magnetic_order": "antiferromagnetic", "kind_of_order_is_decided_in_this_method": false}, "notes_on_the_results": {"notes": ["The plasma frequency is 3.53 eV in the ab plane and 1.93 along c, with a root mean square of 3.09. On their own k-mesh, these sums have 0.46 states per eV and atom at the Fermi level.", "The resistivity times λ is 17.2 × 10⁻¹⁶ Ω m² in the ab plane and 52.4 along c, with a harmonic mean of 22.2.", "The remaining notes are on the crystal's structure and ground state.", "The magnetic order is undecided, since the lowest states are too close to rank with confidence. DFT often gives a metal weak moments that the real one lacks, so this one's may not be real."]}, "run_times": {"this_property": ["r²SCAN single point with band energies, 12 runs (20 atoms, 256 k-points, spin-polarised): from 80 s (bands at 40 k-points) to 5.6 min (bands at 320 k-points) on 16 vCPUs (AMD EPYC), summing to 45 min.", "BoltzTraP2, band interpolation and Boltzmann transport, 5 runs (20 atoms, 32 bands): from 7 s (40 irreducible k-points) to 10 s (840 irreducible k-points) on 4 vCPUs (AMD EPYC), summing to 39 s.", "Together these used 12 vCPU-hours."]}}